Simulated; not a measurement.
{"formula": "Ta4AlC3", "space_group": "P6_3/mmc", "property": "dilute substitutional solute", "of": {"solute": "O", "on_the_site_of": "C"}, "method": {"name": "r²SCAN supercell, relaxed in a fixed cell and corrected for its strain", "program": "dft", "known_error": "In pure non-magnetic metals, plain r²SCAN missed 22 measured heats of solution by 0.13 eV on average and up to 0.5, 32 changes of volume by 0.6 Å³ and up to 3.8, with transition metals' the worst, and 18 bindings with a vacancy by 0.07 eV and up to 0.2, and all three heats at saturation were 0.3 to 0.7 eV too high; no compound was checked."}, "notes": ["One atom of O took the place of one of C in a supercell of 112 atoms that repeats every 8.3 Å, and the atoms were relaxed in the fixed cell. Each of two unlike sites was calculated.", "An element's sites are numbered in the order in which the structure lists them.", "The values leave out spin–orbit coupling."], "caution": "The crystal's structure or ground state is in some doubt; see the notes after the results.", "values": {"replaces": "C", "site": ["C", "2a", 0, 0, 0], "heat_of_solution_from_its_element_eV": -2.32, "chemical_potential_of_the_replaced_atom_for_that_heat_from_its_element_eV": -0.37, "heat_of_solution_at_saturation_eV": 3.09, "change_of_volume_Å3_per_solute_atom": 1.0}, "structure": {"cell": {"a": 3.125, "c": 24.167}, "sites": [["Ta", "4e", 0, 0, 0.1574], ["Ta", "4f", "1/3", "2/3", 0.0553], ["Al", "2c", "1/3", "2/3", 0.25], ["C", "2a", 0, 0, 0], ["C", "4f", "1/3", "2/3", 0.6079]], "relaxed_in": "r²SCAN", "starting_structure": "a measured one from the Crystallography Open Database"}, "ground_state": {"method": "r²SCAN", "program": "dft", "energy_above_hull_meV_per_atom": 4, "magnetic_order": "none"}, "notes_on_the_results": {"notes": ["Its heat of solution on C1 is −2.32 eV, counted from O₂ molecules, so dissolving it gives off heat. That is for the growth of the host that favours the solute most, with a chemical potential, counted from the element at 0 K, of −0.37 eV for C, in equilibrium with solid TaAl₃ from the Materials Project, solid Ta₆C₅ (structure by analogy) and solid Ta₃AlC₂ from the Materials Project. The heat would be −1.10 eV on C2. At saturation the heat on C1 is 3.09 eV, with chemical potentials, counted from the elements at 0 K, of −5.41 eV for O and −0.37 eV for C, in equilibrium with solid TaAl₃ from the Materials Project, solid Ta₆C₅ (structure by analogy), solid Ta₃AlC₂ from the Materials Project and solid Al₂O₃ from the Materials Project. That heat depends on how stable solid Ta₆C₅ really is, for which only a predicted structure was used. The higher the heat at saturation, the less dissolves there. The other elements' sites weren't calculated, and may be cheaper.", "With the O on C1, relaxing moves the nearest atoms: 6 Ta by 0.11 Å outwards. The O stays on the site, and as nearest neighbours has 6 Ta at 2.36 Å. By the cell's stress and the host's bulk modulus, each atom of O would swell the crystal by 1.0 Å³, or 8% of a mean atom's volume. This state has no moments, and no run started with one on the solute.", "On C2 the O would change the volume by −0.1 Å³, and has 6 Ta at 2.25 to 2.32 Å.", "No site between the atoms was calculated. Each cell was relaxed again after the O had been pushed 0.3 Å off its place, so that no symmetry could hold it. That gained no more than 0.02 eV. A lower form may still have been missed. Zero-point motion and the entropy of vibrations are left out.", "The remaining notes are on the crystal's structure and ground state.", "Learned potentials relaxed some other structures of this formula and put them higher, and DFT didn't calculate them, so one may still be lower."]}, "run_times": {"this_property": ["Choice of a supercell, 2 runs: 1 s each on 16 vCPUs (AMD EPYC).", "r²SCAN single point (16 atoms, 1,029 k-points): 64 s on 16 vCPUs (AMD EPYC).", "r²SCAN single point, 6 runs: from 58 s (16 atoms, 1,029 k-points) to 4.1 min (112 atoms, 147 k-points) on 16 vCPUs (AMD EPYC), summing to 11 min.", "r²SCAN relaxation in a fixed cell, 6 runs (112 atoms, 32 k-points): from 57 s (4 steps) to 5.0 min (6 steps) on 16 vCPUs (AMD EPYC), summing to 15 min.", "Together these used 7.3 vCPU-hours.", "Its runs, timed or not, include those on the perfect crystal, but not any shared ones behind its elements' energies and its competing phases."]}}